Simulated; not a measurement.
{"title": "On InF₃(01-12), one In atom takes 2 Cl in exchange for the surface's halide", "sort": "ligand exchange", "process": "A model of a step in thermal atomic layer etching. Materials and reagents are varied systematically, so this pair needn't be a known or workable etch.", "surface": "InF₃(01-12). The reacting atom is one of the top In atoms, chosen for its low coordination. It starts with 6 F as neighbours, of which no F is terminal.", "notation": "Each energy is that of its equation's right side less the left, so it's negative where energy is released. What isn't in square brackets is a gas.", "series": [{"series": "On fluorides and fluorinated surfaces, a metal atom takes 2 Cl in exchange for the surface's halide", "what_changes": "the surface", "here": "InF₃(01-12)"}, {"series": "On InF₃(01-12), one In atom takes 2 of an anionic ligand in exchange for the surface's halide", "what_changes": "the ligand", "here": "Cl"}, {"series": "On InF₃(01-12), one In atom takes one Cl after another", "what_changes": "their number", "here": 2}], "method": {"slab": "The slab was cut from the crystal, at r²SCAN+rVV10's lattice, as a stoichiometric and nonpolar one whose ending the learned potential PET-MAD chose. Both its sides were relaxed in r²SCAN+rVV10 before its lowest atoms were held. As it relaxed, the face rebuilt itself, so that its top octahedra share edges in pairs, and none has a terminal F. For this record DFT relaxed all but the 24 held atoms of the slab's 96 (In₂₄F₇₂), in a periodic cell of 11.46 by 11.74 Å at 61° (1.17 nm²) that is 30 Å high.", "dft": "Plane-wave PAW DFT in our DFT code, with a cutoff of 570 eV (around which the plane waves fade out), the Γ point alone, Gaussian smearing of 0.02 eV and a dipole correction. Each gas is one molecule in a box, at the same cutoff. Structures were converged on r²SCAN+rVV10's own forces, to 0.03 eV/Å unless a doubt says otherwise, by our optimiser, in which a learned potential only chooses the next point. Each energy is then a single point with a search for lower electronic states, magnetic ones included. The values in HSE06-D3(BJ), rev-vdW-DF2, RPBE and ωB97M-V are such single points on r²SCAN+rVV10's structures, and not those methods' own minima or saddles. RPBE has no dispersion term, so can put a state that dispersion binds, as it does a large adsorbed molecule, far too high.", "search": "Each changed surface was searched with the potential PET-MAD-S 1.6, learned from r²SCAN without spin, with D3(BJ) added, in 144 to 480 relaxations from random starts, short hot dynamics, ligands placed anew and hops of anions. Only forms in which every ligand is whole and bonded to the reacting atom, and no other metal atom has moved by over 1.6 Å, were counted. Those counts include a deeper search, from new starts and with more moves of anions, for the surface with 2 Cl on its In atom and 2 F fewer and the surface without its In atom and 3 F. The vacancy was also searched without the limit on moves, which found nothing over 0.1 eV below the given form. More starts were then made from these states' forms and their relatives' (with other ligands, or more or fewer, on this slab or a like one), and most were first relaxed and ranked with a second learned potential. Such a start led DFT to the given form of [the surface without its In atom and 3 F]. This record's counts and times leave out that ranking, and the starts that weren't kept. Molecules' shapes and spins were searched with the learned potential OrbMol-v2. DFT relaxed the lowest one or few of each, and its own lowest is given. A lower form may exist.", "crystal": "The bulk crystal is InF₃ in the space group R-3c, relaxed in r²SCAN+rVV10, with a 5×5×5 mesh of k-points."}, "known_errors": ["This sort missed our check against the temperatures at which chlorosilanes and TiCl₄ begin to etch fluoride powders, which tests only an order. Over 17 cases, the energy of an atom's whole removal from one flat face in r²SCAN+rVV10 put 28 of 38 like pairs (74%) in the measured order, where the mark was 75% and chance gives 50%. Those cases rest on seven slabs, and no other ligand or sort of surface was tested.", "A search with twice the effort and another seed led DFT to a form of one of the changed surfaces over 0.1 eV lower in 11 of 46 repeated cases (by up to 1.33 eV). Those repeats were made without any deeper search. On halides, slabs with 1.5 to 2.1 times the atoms changed 12 cases' energies by 0.076 eV on average (2.1% of their mean size), and by at most 0.22. VASP, on the same structures and where it found the same total moments, changed 26 cases' energies by 0.035 eV on average (1.3% of their mean size), and by at most 0.18. A finer k-mesh changed 24 cases' energies by 0.007 eV on average (0.2% of their mean size), and by at most 0.08.", "With two or more ligands on the atom, one search alone can miss a far lower form. ", "Molecules and crystals passed our check of the changes between like cases, against measured or tabulated enthalpies, which include the vibrations that these energies lack. r²SCAN+rVV10's mean errors, with their shares of the enthalpies' mean size, were 0.17 eV (5%) for 19 sublimations of halides, 0.10 eV (9%) for 13 gaseous dimers and adducts, 0.31 eV (33%) for 9 gas reactions that each exchange two to four F for Cl (half of it from InF₃ alone) and 0.33 eV (35%) for 4 reactions that form gaseous acetylacetonates. In the first two groups its values mostly lie above the enthalpies. On r²SCAN+rVV10's structures the four shares were 4, 8, 50 and 52% in HSE06-D3(BJ); 11, 10, 39 and 46% in rev-vdW-DF2; 43, 42, 41 and 53% in RPBE; 4, 5, 35 and 24% in ωB97M-V.", "Energies are electronic ones, extrapolated to no smearing, with no zero-point, thermal or entropy terms and no spin–orbit coupling. They hold for this slab and coverage, and the slab's size wasn't varied for this case.", "These are differences between minima. No barrier was calculated, nor any decomposition of the ligands, and each gas is the one written molecule, though some would condense or form larger ones."], "values": [{"quantity": "energy to take up the last ligand from its acid", "definition": "[the surface with 1 Cl on its In atom and 1 F fewer] + HCl → [the surface with 2 Cl on its In atom and 2 F fewer] + HF", "eV": {"r²SCAN+rVV10": 0.02, "HSE06-D3(BJ)": -0.09, "rev-vdW-DF2": -0.04, "RPBE": 0.18, "ωB97M-V": 0.0}, "agreement": "The 4 methods with dispersion lie on both sides of zero, and span 0.11 eV."}, {"quantity": "energy for the atom to leave with its ligands", "definition": "[the surface with 2 Cl on its In atom and 2 F fewer] → [the surface without its In atom and 3 F] + InFCl₂", "eV": {"r²SCAN+rVV10": 3.89, "HSE06-D3(BJ)": 3.52, "rev-vdW-DF2": 3.02, "RPBE": 1.37, "ωB97M-V": 3.7}, "agreement": "The 4 methods with dispersion agree on the sign, and span 0.87 eV, or 22% of r²SCAN+rVV10's value. RPBE, without dispersion, has the same sign as r²SCAN+rVV10."}, {"quantity": "energy for the atom to leave as its plain halide", "definition": "[the starting surface] → [the surface without its In atom and 3 F] + InF₃", "eV": {"r²SCAN+rVV10": 4.86, "HSE06-D3(BJ)": 4.41, "rev-vdW-DF2": 3.85, "RPBE": 2.49, "ωB97M-V": 4.68}, "agreement": "The 4 methods with dispersion agree on the sign, and span 1.01 eV, or 21% of r²SCAN+rVV10's value. RPBE, without dispersion, has the same sign as r²SCAN+rVV10."}, {"quantity": "energy of the whole removal from this site", "definition": "[the starting surface] + 2 HCl → [the surface without its In atom and 3 F] + InFCl₂ + 2 HF", "eV": {"r²SCAN+rVV10": 3.59, "HSE06-D3(BJ)": 2.98, "rev-vdW-DF2": 2.64, "RPBE": 1.34, "ωB97M-V": 3.36}, "agreement": "The 4 methods with dispersion agree on the sign, and span 0.95 eV, or 26% of r²SCAN+rVV10's value. RPBE, without dispersion, has the same sign as r²SCAN+rVV10."}, {"quantity": "energy of the whole removal from the bulk crystal", "definition": "[one In atom's share of the bulk crystal] + 2 HCl → InFCl₂ + 2 HF", "eV": {"r²SCAN+rVV10": 2.4, "HSE06-D3(BJ)": 1.9, "rev-vdW-DF2": 1.73, "RPBE": 0.79, "ωB97M-V": 2.2}, "agreement": "The 4 methods with dispersion agree on the sign, and span 0.67 eV, or 28% of r²SCAN+rVV10's value. RPBE, without dispersion, has the same sign as r²SCAN+rVV10."}, {"quantity": "dimerisation energy of the product", "definition": "2 InFCl₂ → (InFCl₂)₂", "eV": {"r²SCAN+rVV10": -2.14, "HSE06-D3(BJ)": -1.95, "rev-vdW-DF2": -1.77, "RPBE": -1.38, "ωB97M-V": -2.08}, "agreement": "The 4 methods with dispersion agree on the sign, and span 0.37 eV, or 17% of r²SCAN+rVV10's value. RPBE, without dispersion, has the same sign as r²SCAN+rVV10."}, {"quantity": "energy to take up the last ligand from another reagent", "definition": "[the surface with 1 Cl on its In atom and 1 F fewer] + SiCl₄ → [the surface with 2 Cl on its In atom and 2 F fewer] + SiFCl₃", "eV": {"r²SCAN+rVV10": -0.53, "HSE06-D3(BJ)": -0.52, "rev-vdW-DF2": -0.52, "RPBE": -0.28, "ωB97M-V": -0.52}, "agreement": "The 4 methods with dispersion agree on the sign, and span 0.01 eV, or 2% of r²SCAN+rVV10's value. RPBE, without dispersion, has the same sign as r²SCAN+rVV10."}, {"quantity": "energy of the whole removal from this site by that reagent", "definition": "[the starting surface] + 2 SiCl₄ → [the surface without its In atom and 3 F] + InFCl₂ + 2 SiFCl₃", "eV": {"r²SCAN+rVV10": 2.51, "HSE06-D3(BJ)": 2.12, "rev-vdW-DF2": 1.68, "RPBE": 0.41, "ωB97M-V": 2.32}, "agreement": "The 4 methods with dispersion agree on the sign, and span 0.83 eV, or 33% of r²SCAN+rVV10's value. RPBE, without dispersion, has the same sign as r²SCAN+rVV10."}], "notes": ["In the search for the surface with 2 Cl on its In atom and 2 F fewer, the learned potential met a form 0.34 eV below its own lowest, in which a ligand was no longer bonded to the reacting atom, and which DFT didn't calculate. That form was passed over, so the state may be metastable."], "states": {"about": "All of these are r²SCAN+rVV10's, unless a key names another method. An atom's number is its place in the cell, and a bonded neighbour is any atom within about 1.3 times the sum of the covalent radii. A slab's gap and edges are those of the whole thin slab at its k-points, surface states and underside included, so they aren't the material's own. Where a molecule has no bound empty level, its LUMO is a state of its box. The dipole is the whole cell's, and is positive where its positive end is on top. Numbers differ from state to state. Positions are those of the reacting atom, its ligands and their bonded neighbours, or of the atoms around a vacancy, with the vacuum along +z.", "each": [{"state": "the starting surface", "formula": "In₂₄F₇₂", "bonded_neighbours_Å": {"In22": "F41 2.08, F42 2.08, F74 2.09, F86 2.09, F88 2.10, F91 2.13"}, "bonds_that_tie_it_to_the_surface_Å": {"In22": [2.08, 2.08, 2.09, 2.09, 2.1, 2.13]}, "bader_charges_e": {"In22": 2.23}, "gap_eV": {"r²SCAN+rVV10": 4.75, "HSE06-D3(BJ)": 6.19}, "band_edges_from_the_vacuum_eV": {"r²SCAN+rVV10": {"highest_filled": -9.62, "lowest_empty": -4.87}, "HSE06-D3(BJ)": {"highest_filled": -10.73, "lowest_empty": -4.55}}, "dipole_e_Å": -0.01, "positions_Å": "In22 2.01 -0.08 14.93; F41 0.46 1.10 15.64; F42 1.37 0.62 13.08; F74 3.32 1.38 15.64; F86 3.42 -1.03 13.72; F88 0.45 -1.48 14.90; F91 3.22 -1.28 16.20"}, {"state": "the surface with 1 Cl on its In atom and 1 F fewer", "formula": "In₂₄ClF₇₁", "other_starts_relaxed_by_dft_lie_higher_by_eV": [0.29, 0.46], "bonded_neighbours_Å": {"In22": "F41 2.07, F42 2.08, F86 2.08, F74 2.10, F88 2.10, Cl96 2.55"}, "bonds_that_tie_it_to_the_surface_Å": {"In22": [2.07, 2.08, 2.08, 2.1, 2.1]}, "ligands'_bonds_to_metal_atoms_Å": ["Cl: Cl96–In22 2.55, Cl96–In24 2.53"], "rise_from_its_starting_place_Å": 0.06, "bader_charges_e": {"In22": 2.16, "Cl96": -0.57}, "gap_eV": {"r²SCAN+rVV10": 3.78, "HSE06-D3(BJ)": 4.82}, "dipole_e_Å": 0.01}, {"state": "the surface with 2 Cl on its In atom and 2 F fewer", "formula": "In₂₄Cl₂F₇₀", "other_starts_relaxed_by_dft_lie_higher_by_eV": [0.05, 0.05, 0.19], "bonded_neighbours_Å": {"In22": "F85 2.07, F41 2.08, F73 2.10, F87 2.12, Cl95 2.46, Cl96 2.56"}, "bonds_that_tie_it_to_the_surface_Å": {"In22": [2.07, 2.08, 2.1, 2.12]}, "ligands'_bonds_to_metal_atoms_Å": ["Cl: Cl95–In21 2.50, Cl95–In22 2.46", "Cl: Cl96–In22 2.56, Cl96–In24 2.51"], "rise_from_its_starting_place_Å": 0.06, "bader_charges_e": {"In22": 2.08, "Cl95": -0.55, "Cl96": -0.57, "sum over the ligands": -1.12}, "gap_eV": {"r²SCAN+rVV10": 3.78, "HSE06-D3(BJ)": 4.82}, "band_edges_from_the_vacuum_eV": {"r²SCAN+rVV10": {"highest_filled": -8.6, "lowest_empty": -4.82}, "HSE06-D3(BJ)": {"highest_filled": -9.31, "lowest_empty": -4.49}}, "dipole_e_Å": -0.01, "positions_Å": "In21 -0.91 2.62 14.97; In22 2.00 -0.12 14.99; In24 4.44 -2.55 14.90; F41 1.37 0.62 13.15; F73 3.22 1.50 15.52; F85 3.45 -1.04 13.84; F87 0.51 -1.59 14.69; Cl95 0.20 0.86 16.36; Cl96 3.44 -1.25 16.79"}, {"state": "HCl", "formula": "HCl", "bonded_neighbours_Å": {"H1": "Cl2 1.28"}, "bader_charges_e": {"H1": 0.29, "Cl2": -0.29}}, {"state": "HF", "formula": "HF", "bonded_neighbours_Å": {"H1": "F2 0.92"}, "bader_charges_e": {"H1": 0.72, "F2": -0.72}}, {"state": "the surface without its In atom and 3 F", "formula": "In₂₃F₆₉", "other_starts_relaxed_by_dft_lie_higher_by_eV": [0.22, 0.49, 0.71, 0.75], "bonded_neighbours_Å": {"F41": "In21 2.05, In8 2.10", "In21": "F40 1.93, F34 2.05, F41 2.05, F81 2.09, F69 2.09", "F40": "In21 1.93", "F84": "In9 2.07, In23 2.17", "F72": "In20 2.10, In17 2.14", "In23": "F59 2.07, F75 2.09, F68 2.10, F87 2.10, F74 2.15, F84 2.17", "F87": "In23 2.10, In9 2.14", "In9": "F84 2.07, F77 2.09, F82 2.10, F88 2.10, F43 2.10, F87 2.14"}, "gap_eV": {"r²SCAN+rVV10": 3.93, "HSE06-D3(BJ)": 5.39}, "dipole_e_Å": -0.36, "positions_Å": "In9 -5.19 -0.58 14.92; In21 -0.12 1.24 14.42; In23 -7.16 -3.26 14.96; F40 -0.06 1.31 16.34; F41 1.30 0.51 13.12; F72 3.00 3.24 15.85; F84 -6.94 -1.30 14.07; F87 -6.02 -2.05 16.24"}, {"state": "InFCl₂", "formula": "InCl₂F", "bonded_neighbours_Å": {"In1": "F2 1.93, Cl3 2.29, Cl4 2.29"}, "bader_charges_e": {"In1": 1.76, "F2": -0.7, "Cl3": -0.53, "Cl4": -0.53}, "homo_lumo_gap_eV": {"r²SCAN+rVV10": 4.85, "HSE06-D3(BJ)": 5.8}, "positions_Å": "In1 8.02 7.58 8.13; F2 8.06 6.80 6.37; Cl3 6.53 6.69 9.64; Cl4 9.46 9.30 8.56"}, {"state": "InF₃", "formula": "InF₃", "bonded_neighbours_Å": {"In1": "F4 1.92, F3 1.92, F2 1.92"}, "bader_charges_e": {"In1": 2.05, "F4": -0.68}}, {"state": "(InFCl₂)₂", "formula": "In₂Cl₄F₂", "bonded_neighbours_Å": {"In1": "F6 2.10, F2 2.10, Cl4 2.29, Cl3 2.29", "In5": "F2 2.10, F6 2.10, Cl8 2.29, Cl7 2.29"}, "bader_charges_e": {"In1": 1.82, "In5": 1.82, "F6": -0.74, "Cl8": -0.54}}, {"state": "SiCl₄", "formula": "SiCl₄", "bonded_neighbours_Å": {"Si1": "Cl3 2.02, Cl2 2.02, Cl5 2.02, Cl4 2.02"}, "bader_charges_e": {"Si1": 3.03, "Cl5": -0.76}}, {"state": "SiFCl₃", "formula": "SiCl₃F", "bonded_neighbours_Å": {"Si1": "F2 1.57, Cl3 2.01, Cl4 2.01, Cl5 2.01"}, "bader_charges_e": {"Si1": 3.14, "F2": -0.86, "Cl5": -0.76}}]}, "run_times": ["r²SCAN+rVV10 relaxation in our DFT code, with the learned potential PET-MAD choosing the steps, 18 runs (92 to 96 atoms): 25 to 75 s each on 16 vCPUs (AMD EPYC, AMD EPYC 9755).", "r²SCAN+rVV10 single point in our DFT code, with a search for lower electronic states, 18 runs (92 to 96 atoms): 34 to 104 s each on 16 vCPUs (AMD EPYC, AMD EPYC 9755).", "search for low forms with the learned potential PET-MAD and D3(BJ), 7 runs (92 to 96 atoms): 831 to 2,980 s each on 16 vCPUs (AMD EPYC, Intel Xeon).", "search for low forms with the learned potential PET-MAD and D3(BJ) (96 atoms): 1,426 s on 32 vCPUs (AMD EPYC).", "rev-vdW-DF2 single point in our DFT code, with a search for lower electronic states, 5 runs (92 to 96 atoms): 29 to 76 s each on 16 vCPUs (AMD EPYC, AMD EPYC 9755).", "RPBE single point in our DFT code, with a search for lower electronic states, 5 runs (92 to 96 atoms): 19 to 54 s each on 16 vCPUs (AMD EPYC, AMD EPYC 9755).", "HSE06-D3(BJ) single point in our DFT code, with a search for lower electronic states, 4 runs (92 to 96 atoms): 14 to 15 s each on one H200.", "ωB97M-V single point in our DFT code, with a search for lower electronic states, 3 runs (92 to 96 atoms): 20 to 52 s each on one H200.", "ωB97M-V single point in our DFT code, with a search for lower electronic states, 2 runs (92 to 96 atoms): 24 to 25 s each on one H100.", "search for a molecule's low forms with the learned potential OrbMol-v2, 7 runs (2 to 7 atoms): 9 to 25 s each on 8 vCPUs (AMD EPYC, Intel Xeon).", "r²SCAN+rVV10 relaxation of a molecule in our DFT code, with the learned potential OrbMol-v2 choosing the steps, 7 runs (2 to 8 atoms): 12 to 20 s each on 16 vCPUs (AMD EPYC).", "r²SCAN+rVV10 single point of a molecule in our DFT code, with a search for lower electronic states, 6 runs (2 to 5 atoms): 29 to 37 s each on 8 vCPUs (AMD EPYC).", "rev-vdW-DF2 single point of a molecule in our DFT code, with a search for lower electronic states, 6 runs (2 to 5 atoms): 18 to 26 s each on 8 vCPUs (AMD EPYC).", "RPBE single point of a molecule in our DFT code, with a search for lower electronic states, 6 runs (2 to 5 atoms): 9 to 12 s each on 8 vCPUs (AMD EPYC).", "HSE06-D3(BJ) single point of a molecule in our DFT code, with a search for lower electronic states, 6 runs (2 to 5 atoms): 17 to 28 s each on 8 vCPUs (AMD EPYC).", "ωB97M-V single point of a molecule in our DFT code, with a search for lower electronic states, 6 runs (2 to 5 atoms): 58 to 99 s each on 8 vCPUs (AMD EPYC).", "HSE06-D3(BJ) single point in our DFT code, with a search for lower electronic states (92 atoms): 12 s on one H100.", "r²SCAN+rVV10 single point of a molecule in our DFT code, with a search for lower electronic states (8 atoms): 24 s on 16 vCPUs (AMD EPYC).", "rev-vdW-DF2 single point of a molecule in our DFT code, with a search for lower electronic states (8 atoms): 18 s on 16 vCPUs (AMD EPYC).", "RPBE single point of a molecule in our DFT code, with a search for lower electronic states (8 atoms): 11 s on 16 vCPUs (AMD EPYC).", "HSE06-D3(BJ) single point of a molecule in our DFT code, with a search for lower electronic states (8 atoms): 10 s on one H200.", "ωB97M-V single point of a molecule in our DFT code, with a search for lower electronic states (8 atoms): 17 s on one H200.", "r²SCAN+rVV10 single point of the bulk crystal in our DFT code, with a search for lower electronic states (8 atoms): 4 s on 16 vCPUs (AMD EPYC).", "rev-vdW-DF2 single point of the bulk crystal in our DFT code, with a search for lower electronic states (8 atoms): 5 s on 16 vCPUs (AMD EPYC).", "RPBE single point of the bulk crystal in our DFT code, with a search for lower electronic states (8 atoms): 4 s on 16 vCPUs (AMD EPYC).", "HSE06-D3(BJ) single point of the bulk crystal in our DFT code, with a search for lower electronic states (8 atoms): 83 s on 16 vCPUs (AMD EPYC).", "ωB97M-V single point of the bulk crystal in our DFT code, with a search for lower electronic states (8 atoms): 22 s on one H200."]}